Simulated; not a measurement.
{"formula": "MoS2", "space_group": "R3m", "property": "a dopant's or impurity's charge states, levels and formation energy", "of": {"defect": "C on Mo's site"}, "series": ["Guests on Mo's site in MoS2 (R3m)", "C on Mo's site in different crystals"], "results": {"r²SCAN+rVV10": {"method": {"name": "r²SCAN+rVV10 supercell at one k-point, searched from several starting structures in PBEsol, corrected for its size, and set against HSE06's band edges, with the energies of the states that are stable or nearly so from a larger supercell of 96 atoms at four k-points", "program": "VASP 6.6.1 for the supercells and the alignment of the band edges, and our DFT code for the host's permittivities, gap in HSE06 and competing phases, with our own scripts for the search, the relaxations and the size correction", "known_error": "As it's run here, against 16 measured levels of s and p elements on a site (12 in Si or Ge), this method was 0.09 eV off on average, or 7% of the gap (34% at worst), where guessing mid-gap is 31% off. That passed our mark. It gave no value for 2 more. The tests of the method as it's run here weren't blind: the calculation, and our rules for which values count, were refined after results on those cases had been seen, though nothing was fitted to them. Formation energies were checked only for 8 interstitial 3d metals in Si, and were 0.43 eV (16%) from measured ones on average, and mostly too low.", "formation_energies": "They are VASP's, all raised by 0.03 eV, which is our DFT code's difference from it on single points at a charge of −1, each with its own elements. That is because VASP's PAW files here are lighter."}, "values": {"host_band_gap_in_HSE06_eV": 1.43, "stable_charges": [0, -1, -2], "transition_levels": [{"charges": "0/-1", "above_valence_band_eV": 0.5, "below_conduction_band_eV": 0.93}, {"charges": "-1/-2", "above_valence_band_eV": 0.97, "below_conduction_band_eV": 0.46}], "formation_energy_with_fermi_level_at_valence_band_top_eV": {"+1": 4.94, "0": 4.85, "-1": 5.35, "-2": 6.32}, "formation_energy_with_fermi_level_in_mid_gap_eV": 4.64, "growth_for_these_energies": {"favours_the_defect": "most", "chemical_potentials_from_elements_at_0_K_eV": {"C": 0.0, "Mo": -2.97}, "in_equilibrium_with": ["elemental C", "elemental S"]}, "unpaired_electrons": {"0": 0, "-1": 1, "-2": 0}, "capture_of_a_carrier": {"check_of_the_relaxation_energy": {"method": "r²SCAN+rVV10 in VASP, on its own structures, corrected for each cell's size", "in_the_first_supercell_at_one_k_point_eV": 0.07, "in_96_atoms_with_four_k_points_eV": 0.07}, "charge_before": 0, "captures": "electron", "zero_phonon_line_eV": 0.93, "relaxation_energy_eV": 0.07, "mean_phonon_energy_meV": null, "huang_rhys_factor": null, "classical_barrier_to_nonradiative_capture_eV": null, "emission_peak_if_radiative_eV": 0.85, "emission_width_at_300_K_eV": 0.15}}, "bader_charges": {"method": "Bader's partition of r²SCAN+rVV10's density in our DFT code, on VASP's structures and spins, in units of e. They are usually much smaller than formal charges.", "by_the_cell's_charge": {"0": {"guest": -0.28, "atom_that_it_replaces": 1.33, "nearest_neighbours": [{"element": "S", "count": 4, "mean_charge": -0.27, "in_the_perfect_crystal": -0.66}]}, "−1": {"guest": -0.27, "atom_that_it_replaces": 1.33, "nearest_neighbours": [{"element": "S", "count": 4, "mean_charge": -0.29, "in_the_perfect_crystal": -0.66}]}, "−2": {"guest": -0.27, "atom_that_it_replaces": 1.33, "nearest_neighbours": [{"element": "S", "count": 4, "mean_charge": -0.32, "in_the_perfect_crystal": -0.66}]}}}, "second_code": {"method": "Our DFT code repeated the stable states in r²SCAN+rVV10 as single points on VASP's structures and spins, with its own PAW files and its own energies of the elements. It then searched each for a lower electronic state, with the spin free and the atoms held. The structures, the band edges, any change in a larger supercell and any hydrogen-like estimate are taken from the first calculation, so those aren't checked.", "levels_above_valence_band": {"(0/−1)": {"VASP_eV": 0.5, "dft_eV": 0.49, "difference_as_percent_of_the_gap": -0.6}, "(−1/−2)": {"VASP_eV": 0.97, "dft_eV": 0.95, "difference_as_percent_of_the_gap": -1.6}}, "formation_energy_from_the_elements_in_mid_gap": {"VASP_eV": 7.58, "dft_eV": 7.61, "difference_as_percent": 0.4}, "search_by_charge": {"0": "It found no state more than 0.05 eV lower.", "−1": "It found no state more than 0.05 eV lower.", "−2": "It found no state more than 0.05 eV lower."}}, "g0w0": {"method": "Our DFT code ran G₀W₀ from r²SCAN, without spin–orbit coupling, on the host's own cell, with a k-mesh of 9×9×4, and on the defect's closed shells, with the supercell's 48 sites and one k-point. A closed shell's quasiparticle gives the level with the atoms held, and our own code corrects that for the cell's size, taking its charge as a point. It also adds the change that treating the layers as dielectric slabs makes to r²SCAN+rVV10's level in that cell. VASP's energy of the relaxation that follows is added where an electron leaves, and subtracted where one arrives. A level that takes several electrons at once is the mean of its steps. These levels weren't converged in the cell's size or checked against measurements, and a d or f level can depend strongly on the functional from which G₀W₀ starts.", "host's_gap_eV": 1.37, "levels": {"(0/−1)": {"r²SCAN+rVV10's_level_as_percent_of_HSE06's_gap": 35, "G₀W₀'s_level_above_its_valence_band_eV": 0.45, "as_percent_of_its_gap": 33, "steps": [{"from_charge": 0, "to_charge": -1, "G₀W₀'s_level_with_the_atoms_held_eV": 0.49, "r²SCAN+rVV10's_relaxation_energy_eV": 0.07, "change_in_a_larger_supercell_eV": 0.03}]}, "(−1/−2)": {"r²SCAN+rVV10's_level_as_percent_of_HSE06's_gap": 68, "G₀W₀'s_level_above_its_valence_band_eV": 0.97, "as_percent_of_its_gap": 71, "steps": [{"from_charge": -2, "to_charge": -1, "G₀W₀'s_level_with_the_atoms_held_eV": 0.86, "r²SCAN+rVV10's_relaxation_energy_eV": 0.08, "change_in_a_larger_supercell_eV": 0.03}]}}}}, "HSE06": {"method": {"name": "HSE06 supercell at one k-point, with the atoms relaxed from where r²SCAN+rVV10 left them after a search in PBEsol, and corrected for its size, with r²SCAN+rVV10's changes of energy in a larger supercell of 96 atoms at four k-points", "program": "Our DFT code, after the semilocal runs in VASP 6.6.1, with our own scripts for the search, the relaxations and the size correction", "known_error": "As it's run here, against 18 measured levels of s and p elements on a site (13 in Si or Ge), this method was 0.08 eV off on average, or 9% of the gap (36% at worst), and mostly too high, where guessing mid-gap is 32% off. That passed our mark. The tests of the method as it's run here weren't blind: the calculation, and our rules for which values count, were refined after results on those cases had been seen, though nothing was fitted to them."}, "values": {"host_band_gap_eV": 1.3, "stable_charges": [0, -1, -2], "transition_levels": [{"charges": "0/-1", "above_valence_band_eV": 0.32, "below_conduction_band_eV": 0.98}, {"charges": "-1/-2", "above_valence_band_eV": 0.81, "below_conduction_band_eV": 0.48}], "capture_of_a_carrier": {"check_of_the_relaxation_energy": {"method": "r²SCAN+rVV10 in VASP, on its own structures, corrected for each cell's size", "in_the_first_supercell_at_one_k_point_eV": 0.08, "in_96_atoms_with_four_k_points_eV": 0.07}, "charge_before": -2, "captures": "hole", "zero_phonon_line_eV": 0.81, "relaxation_energy_eV": 0.07, "mean_phonon_energy_meV": null, "huang_rhys_factor": null, "classical_barrier_to_nonradiative_capture_eV": null, "emission_peak_if_radiative_eV": 0.74, "emission_width_at_300_K_eV": 0.14}}}, "DD-RSH-CAM": {"method": {"name": "DD-RSH-CAM supercell at one k-point, with the atoms relaxed from where r²SCAN+rVV10 left them after a search in PBEsol, and corrected for its size, with r²SCAN+rVV10's changes of energy in a larger supercell of 96 atoms at four k-points", "program": "Our DFT code, after the semilocal runs in VASP 6.6.1, with our own scripts for the search, the relaxations and the size correction", "known_error": "As it's run here, against 16 measured levels of s and p elements on a site (13 in Si or Ge), this method was 0.10 eV off on average, or 10% of the gap (42% at worst), and mostly too high, where guessing mid-gap is 31% off. That passed our mark. It gave no value for 2 more. The tests of the method as it's run here weren't blind: the calculation, and our rules for which values count, were refined after results on those cases had been seen, though nothing was fitted to them."}, "values": {"host_band_gap_eV": 1.32, "stable_charges": [0, -1, -2], "transition_levels": [{"charges": "0/-1", "above_valence_band_eV": 0.34, "below_conduction_band_eV": 0.98}, {"charges": "-1/-2", "above_valence_band_eV": 0.83, "below_conduction_band_eV": 0.5}], "capture_of_a_carrier": {"check_of_the_relaxation_energy": {"method": "r²SCAN+rVV10 in VASP, on its own structures, corrected for each cell's size", "in_the_first_supercell_at_one_k_point_eV": 0.08, "in_96_atoms_with_four_k_points_eV": 0.07}, "charge_before": -2, "captures": "hole", "zero_phonon_line_eV": 0.83, "relaxation_energy_eV": 0.07, "mean_phonon_energy_meV": null, "huang_rhys_factor": null, "classical_barrier_to_nonradiative_capture_eV": null, "emission_peak_if_radiative_eV": 0.76, "emission_width_at_300_K_eV": 0.14}}}}, "agreement": "The functionals r²SCAN+rVV10, HSE06 and DD-RSH-CAM agree that this defect can turn negative (an acceptor level), and that it is stable at a charge of 0, −1 and −2. A level counts here however deep it is, and needn't dope the crystal. Of the levels that can be compared, (0/−1) differs most: r²SCAN+rVV10, HSE06 and DD-RSH-CAM put it 35%, 25% and 26% of the way up their gaps, and differ by 10% of the gap. These results aren't independent: the hybrids start from r²SCAN+rVV10's structures and spins, or from each other's, and try no other charge, and r²SCAN+rVV10 takes HSE06's band edges.", "formation_energy_from_the_elements_in_mid_gap": {"about": "The guest comes from its element at 0 K, and any atom that it replaces returns to its own, so no compound limits their chemical potentials. The Fermi level is in the middle of HSE06's gap, and each method has its own lowest charge there. The elements have r²SCAN's structures and magnetic orders in each method, but for weak moments and moves worth under 0.05 eV, and any change that r²SCAN found in a larger supercell is added in each. Unless it's noted otherwise, the r²SCAN and rev-vdW-DF2 values are VASP's, shifted by our DFT code's difference from it on single points in r²SCAN. The HSE06 value comes from the same code and supercells as its levels, with no dispersion forces. The rev-vdW-DF2 value comes from single points in VASP on r²SCAN's structures and spins, at each charge within 0.5 eV of the lowest in r²SCAN. HSE06's and rev-vdW-DF2's formation energies haven't been checked against measurements. HSE06's value rests on elemental Mo, and a hybrid is poorly suited to a metal with partly filled d bands.", "r²SCAN+rVV10": {"program": "VASP, shifted towards our DFT code", "charge": -1, "energy_eV": 7.61}, "HSE06": {"program": "our DFT code", "charge": -1, "energy_eV": 7.68, "by_charge_with_fermi_level_at_valence_band_top_eV": {"0": 8.0, "−1": 8.32, "−2": 9.14}}, "rev-vdW-DF2": {"program": "VASP, shifted towards our DFT code", "charge": -1, "energy_eV": 7.25}, "agreement": {"on_the_sign": "they agree", "spread_eV": 0.43, "spread_as_percent_of_the_mean_size": 6}}, "explaining_quantities": {"about": "These are for the first supercell, and the charges that came out stable, except those whose energy is only an estimate. Each functional relaxes from the last one's structure, and stops once it's predicted to gain under 8 meV more (16 in r²SCAN, after its first step), so distances may be a few hundredths of an Å off its own minimum, or still the last one's. One k-point can split bonds that should be equal, by as much as 6% for a soft centre in a narrow gap, and so a splitting of that size doesn't show a real distortion. A guest's move off its site may be false too. Orbitals are Kohn–Sham ones at the supercell's one k-point, which misses the band edges, and count from that functional's own valence-band top with no correction for the cell's charge, so they aren't transition levels. The nearest atoms needn't all be bonded.", "host_band_edges_on_r²SCAN+rVV10's_structure_with_the_mean_potentials_aligned": {"r²SCAN+rVV10": {"valence_band_top_eV": 0.0, "conduction_band_bottom_eV": 1.03}, "HSE06": {"valence_band_top_eV": -0.29, "conduction_band_bottom_eV": 1.14}}, "host_static_permittivity_in_r²SCAN_principal_values": [5.9, 14.9, 14.9], "r²SCAN+rVV10": {"moments_and_shares": "within VASP's atomic spheres", "nearest_atoms_of_the_replaced_atom_Å": {"S": [2.4, 2.4, 2.4, 2.4, 2.4, 2.4]}, "by_charge": {"0": {"no_atom_moved_in_this_functional": true, "nearest_atoms_Å": {"S": [1.84, 1.85, 1.85, 1.86], "Mo": [3.08, 3.08]}, "guest_off_its_site_Å": 0.9, "largest_move_of_a_host_atom_Å": 1.13, "the_cell's_moment_μB": 0, "highest_filled_orbital": {"eV": -0.31, "percent_on_the_guest": 0}, "lowest_empty_orbital": {"eV": 0.12, "percent_on_the_guest": 1}}, "-1": {"no_atom_moved_in_this_functional": true, "nearest_atoms_Å": {"S": [1.83, 1.85, 1.86, 1.88], "Mo": [3.04, 3.05]}, "guest_off_its_site_Å": 0.86, "largest_move_of_a_host_atom_Å": 1.03, "the_cell's_moment_μB": 1, "moment_on_the_guest_μB": 0.0, "highest_filled_orbital": {"eV": -0.06, "percent_on_the_guest": 1}, "lowest_empty_orbital": {"eV": 0.28, "percent_on_the_guest": 1}}, "-2": {"no_atom_moved_in_this_functional": true, "nearest_atoms_Å": {"S": [1.83, 1.86, 1.86, 1.89], "Mo": [3.02, 3.02]}, "guest_off_its_site_Å": 0.82, "largest_move_of_a_host_atom_Å": 0.95, "the_cell's_moment_μB": 0, "highest_filled_orbital": {"eV": 0.11, "percent_on_the_guest": 1}, "lowest_empty_orbital": {"eV": 1.13, "percent_on_the_guest": 1}}}}, "HSE06": {"moments_and_shares": "Hirshfeld's and Voronoi's, in our DFT code", "nearest_atoms_of_the_replaced_atom_Å": {"S": [2.39, 2.39, 2.39, 2.39, 2.39, 2.39]}, "by_charge": {"0": {"nearest_atoms_Å": {"S": [1.83, 1.83, 1.84, 1.85], "Mo": [3.07, 3.07]}, "guest_off_its_site_Å": 0.9, "largest_move_of_a_host_atom_Å": 1.14, "the_cell's_moment_μB": 0, "highest_filled_orbital": {"eV": -0.43, "percent_on_the_guest": 1}, "lowest_empty_orbital": {"eV": 0.46, "percent_on_the_guest": 1}}, "-1": {"nearest_atoms_Å": {"S": [1.82, 1.85, 1.86, 1.86], "Mo": [3.04, 3.04]}, "guest_off_its_site_Å": 0.85, "largest_move_of_a_host_atom_Å": 1.02, "the_cell's_moment_μB": 1, "moment_on_the_guest_μB": 0.0, "highest_filled_orbital": {"eV": -0.16, "percent_on_the_guest": 1}, "lowest_empty_orbital": {"eV": 0.65, "percent_on_the_guest": 1}}, "-2": {"nearest_atoms_Å": {"S": [1.82, 1.85, 1.86, 1.87], "Mo": [3.02, 3.02]}, "guest_off_its_site_Å": 0.81, "largest_move_of_a_host_atom_Å": 0.93, "the_cell's_moment_μB": 0, "highest_filled_orbital": {"eV": 0.04, "percent_on_the_guest": 1}, "lowest_empty_orbital": {"eV": 1.55, "percent_on_the_guest": 1}}}}, "DD-RSH-CAM": {"moments_and_shares": "Hirshfeld's and Voronoi's, in our DFT code", "nearest_atoms_of_the_replaced_atom_Å": {"S": [2.39, 2.39, 2.39, 2.39, 2.39, 2.39]}, "by_charge": {"0": {"nearest_atoms_Å": {"S": [1.83, 1.83, 1.84, 1.85], "Mo": [3.07, 3.07]}, "guest_off_its_site_Å": 0.9, "largest_move_of_a_host_atom_Å": 1.14, "the_cell's_moment_μB": 0, "highest_filled_orbital": {"eV": -0.4, "percent_on_the_guest": 1}, "lowest_empty_orbital": {"eV": 0.49, "percent_on_the_guest": 1}}, "-1": {"no_atom_moved_in_this_functional": true, "nearest_atoms_Å": {"S": [1.82, 1.85, 1.86, 1.86], "Mo": [3.04, 3.05]}, "guest_off_its_site_Å": 0.86, "largest_move_of_a_host_atom_Å": 1.03, "the_cell's_moment_μB": 1, "moment_on_the_guest_μB": 0.0, "highest_filled_orbital": {"eV": -0.15, "percent_on_the_guest": 1}, "lowest_empty_orbital": {"eV": 0.67, "percent_on_the_guest": 1}}, "-2": {"nearest_atoms_Å": {"S": [1.82, 1.85, 1.86, 1.87], "Mo": [3.01, 3.02]}, "guest_off_its_site_Å": 0.81, "largest_move_of_a_host_atom_Å": 0.94, "the_cell's_moment_μB": 0, "highest_filled_orbital": {"eV": 0.05, "percent_on_the_guest": 1}, "lowest_empty_orbital": {"eV": 1.55, "percent_on_the_guest": 1}}}}}, "structure": {"host": {"relaxed_in": "r²SCAN+rVV10", "relaxed_by": "our DFT code", "cell": {"a": 3.175, "c": 18.585}, "sites": [["Mo", "3a", 0, 0, 0], ["S", "3a", 0, 0, 0.2497], ["S", "3a", 0, 0, 0.417]], "starting_structure": "a measured one from the Crystallography Open Database"}, "defect_in_r²SCAN+rVV10": {"supercell_vectors_Å": [[6.351, -3.667, -6.195], [0.0, 7.333, -6.195], [6.351, 3.667, 6.195]], "the_16_nearest_atoms_from_the_guest_by_charge_Å": {"0": [["S", 1.39, -0.8, 0.91], ["S", 0.72, -0.41, -1.65], ["S", -1.58, -0.79, 0.53], ["S", -0.11, 1.78, 0.53], ["Mo", 1.34, -2.66, -0.77], ["Mo", 2.98, 0.17, -0.77], ["S", -1.79, -0.91, -2.48], ["S", -0.1, 2.04, -2.48], ["Mo", -1.74, -2.74, -0.89], ["Mo", 1.49, 2.89, -0.89], ["Mo", -3.33, 0.05, -1.01], ["Mo", -1.71, 2.87, -1.0], ["S", 3.04, 2.0, 0.72], ["S", -0.2, -3.64, 0.72], ["S", -0.21, 0.13, 3.79], ["S", -3.26, 1.89, 0.55]], "-1": [["S", 1.36, -0.79, -0.94], ["S", -1.6, -0.76, -0.54], ["S", -0.14, 1.78, -0.54], ["S", 0.74, -0.43, 1.67], ["Mo", 2.95, 0.17, 0.73], ["Mo", 1.33, -2.64, 0.72], ["S", -1.87, -0.9, 2.45], ["S", -0.16, 2.08, 2.45], ["Mo", -1.8, -2.72, 0.85], ["Mo", 1.45, 2.92, 0.86], ["Mo", -3.38, 0.08, 0.94], ["Mo", -1.76, 2.89, 0.93], ["S", 3.0, 2.01, -0.75], ["S", -0.25, -3.61, -0.76], ["S", -3.32, 1.92, -0.63], ["S", -0.2, -1.74, -3.81]], "-2": [["S", 1.34, -0.77, -0.98], ["S", -1.62, -0.72, -0.55], ["S", -0.19, 1.77, -0.55], ["S", 0.77, -0.45, 1.67], ["Mo", 1.33, -2.63, 0.66], ["Mo", 2.94, 0.16, 0.67], ["S", -1.91, -0.88, 2.43], ["S", -0.2, 2.11, 2.43], ["Mo", -1.84, -2.69, 0.82], ["Mo", 1.4, 2.94, 0.83], ["Mo", -3.42, 0.13, 0.87], ["Mo", -1.82, 2.91, 0.87], ["S", 2.95, 2.03, -0.79], ["S", -0.29, -3.57, -0.8], ["S", -3.38, 1.95, -0.71], ["S", -0.19, -3.51, 2.32]]}}}, "notes": {"on all the methods": ["Charges from +2 to −2 were calculated, in a supercell of 48 atoms whose images lie 9.6 Å apart. There, at one mean-value k-point, away from Γ, VASP relaxed 74 defect structures with PBEsol, and then, with r²SCAN+rVV10, the best at each charge that the defect held. A relaxation stops, often at its first step in the second functional, once it is predicted to gain under 4 meV more in the first or 8 meV in the second (16 after its first step), and that gain is counted. One that runs out of steps may have up to 50 meV left. The size correction (after Kumagai and Oba) uses a static permittivity of 5.9 to 14.9 by axis. That correction takes the crystal as uniform, and served for the search's comparisons of sites, structures and spins in PBEsol and r²SCAN+rVV10, and for relaxation energies. For the formation energies and levels it was then replaced, in each functional and supercell, by a like correction for a Gaussian charge in a stack of dielectric slabs, one for each layer, with 0.7 Å of vacuum between them and the same overall permittivities. That includes a dipole across the nearest gap between layers, whose size was matched to the far atoms' potentials. None of the tests against measurements used the slabs. Of the structures in PBEsol, 48 began from random distortions, at charges of +1, 0, −1 and −2. Where PBEsol left other forms near the best there, the lowest few were relaxed in r²SCAN+rVV10 too. That stage found no clearly lower state that is counted. Since the first supercell's size can decide between close structures, five more of them, at charges of 0, −1 and −2, were relaxed in r²SCAN+rVV10 in a larger one too. No clearly lower state came of that.", "Each layer's mean position in its plane was held, since in a supercell one defect can make whole layers slide, as it couldn't in a large crystal.", "An electron that might trap itself beside it wasn't sought.", "Only the nearest neighbours are listed, so longer bonds may be left out.", "Every value leaves out spin–orbit coupling, which in r²SCAN+rVV10 narrows the host's gap by 0.03 eV (3%).", "The host was relaxed with its symmetry kept. On a coarser k-mesh that both codes took, VASP's gap with the supercell's PAW files differs from our DFT code's in HSE06 by +0.014 eV (+1.0%), and in DD-RSH-CAM by +0.005 eV (+0.4%).", "DD-RSH-CAM's share of exact exchange comes from the electronic permittivity in r²SCAN, and wasn't made self-consistent. Fitted to the screening in the random-phase approximation on r²SCAN's bands, its inverse range is 1.39 Å⁻¹.", "The search can still miss a lower structure. In 91 settled defects of a random sample, twelve further random starting structures at each charge that they held lowered the least energy at some Fermi level by over 0.1 eV in 11, in r²SCAN's first supercell. The median of those falls was 0.4 eV (17% of the gap), and the largest 1.9 eV. Counting unstable charges too, 27 of 424 states fell by over 0.1 eV. This record's values include no such further random structures.", "To scale any error here, 0.1 eV is 7% of this crystal's gap in HSE06. The tests and other runs of ours that the methods' notes cite mostly used earlier builds of the programs."], "on r²SCAN+rVV10": ["Aligned by the mean electrostatic potential, HSE06's valence-band top lies 0.29 eV below r²SCAN+rVV10's, and its conduction-band bottom 0.11 eV above r²SCAN+rVV10's, whose gap is 1.03 eV with the supercell's settings. Unless it is said below, a deep level stays put while those edges move, so its depth changes by that edge's shift.", "With r²SCAN+rVV10, VASP also relaxed the states that are stable or nearly so in a larger supercell, of 96 atoms whose images lie 12.7 Å apart, and corrected them likewise. That changed their energies by +0.10 eV at +1, +0.08 eV at 0, +0.12 eV at −1 and +0.15 eV at −2. In that cell they and the perfect crystal were last relaxed with four k-points in place of one, which by itself changed their energies by up to 0.08 eV. But at +1 the run with four can't be used, as it didn't finish, moved the far atoms too or brought one of the defect's levels into a band. So the energy there is less sure, and takes that change from the nearest charge that has its own. The results include those changes, while the structures and the relaxation that follows a capture are the first cell's. Any other charge takes the change of the nearest one that was repeated. Counting from the valence-band top, the first cell alone gave (0/−1) at 0.47 eV; (−1/−2) at 0.94 eV. A still larger cell might move the formation energy by up to as much again, either way.", "No positive state was found to be stable in the gap (though the crossing (+1/0) lies only 0.09 eV inside the valence band).", "At a charge of 0, it has 4 S at 1.85 Å, where Mo had 6 S at 2.40 Å (of which 2 S are now 3.19 to 3.21 Å away), and lies 0.9 Å off the site, and one S atom has moved 1.1 Å towards the defect's site. At a charge of −1, with one unpaired electron and 62% of the atoms' spin on three Mo and one S, it has 4 S at 1.83 to 1.88 Å, where Mo had 6 S at 2.40 Å (of which 2 S are now 3.21 Å away), and lies 0.9 Å off the site, and one S atom has moved 1.0 Å towards the defect's site. At a charge of −2, it has 4 S at 1.83 to 1.89 Å, where Mo had 6 S at 2.40 Å (of which 2 S are now 3.22 Å away), and lies 0.8 Å off the site, and one S atom has moved 0.9 Å towards the defect's site.", "At a charge of 0 the defect can capture an electron from the conduction-band bottom, which frees 0.93 eV. The atoms then rearrange, by 10.6 amu^½ Å in mass-weighted distance, and give 0.07 eV to phonons, so the emission peaks at 0.85 eV. An atom moves by 1.5 Å or more, even to the nearest copy of the final structure. Any error in HSE06's gap passes into these energies. One pair of parabolas doesn't describe so long a move, so the phonons' energy, the Huang–Rhys factor and the barrier can't be trusted. In our tests of an earlier version of this method in GaN, emission peaks were 0.15 to 0.9 eV too low, or 4 to 26% of its gap.", "These numbers aren't settled, and are only for information. With the Fermi level at the valence-band top, the formation energy came out at 6.01 eV at a charge of +2.", "The chemical potentials rest on energies at 0 K in r²SCAN+rVV10, by our DFT code, of the elements, the host and any competing phases, each relaxed within its symmetry and searched for lower magnetic states in small cells. Those phases were picked from lists of known and predicted crystals by earlier calculations and learned potentials' estimates, so one may have been missed. Unmeasured cells that seem to be only the host with a little of the guest weren't counted."], "on HSE06": ["Our DFT code then relaxed the perfect cell and six of the defect's structures in HSE06, on the same lattice but without dispersion forces. The perfect cell's atoms moved by up to 0.02 Å, which gained 0.12 eV, and the defect's structures were given the same moves beforehand. The valence-band top and the gap of 1.30 eV are HSE06's by our DFT code for the crystal's own cell, whose atoms were relaxed likewise, but on a k-mesh and with its symmetry kept. That narrowed the gap by 0.13 eV.", "At each structure's end our DFT code searched for a lower electronic state, with the net spin free. The atoms were held in that search, so it can miss a state that is lower only once they have moved. At a charge of +2 the state that counts is that search's, with opposed moments and no net spin, and lies 0.06 eV below the state with no net spin from which the search began, which is part of its gain on relaxing.", "With r²SCAN+rVV10, VASP also relaxed the states that are stable or nearly so in a larger supercell, of 96 atoms whose images lie 12.7 Å apart, and corrected them likewise. That changed their energies by +0.10 eV at +1, +0.08 eV at 0, +0.12 eV at −1 and +0.15 eV at −2. In that cell they and the perfect crystal were last relaxed with four k-points in place of one, which by itself changed their energies by up to 0.08 eV. But at +1 the run with four can't be used, as it didn't finish, moved the far atoms too or brought one of the defect's levels into a band. So the energy there is less sure, and takes that change from the nearest charge that has its own. HSE06 wasn't run in that cell, and its energies at those charges are given the same changes. Any other charge takes the change of the nearest one that was repeated.", "As the Fermi level rises through the gap, the defect's charge goes from 0 to −1, then −2. (0/−1) lies 0.32 eV above the valence-band top and 0.98 eV below the conduction-band bottom. (−1/−2) lies 0.81 eV above the valence-band top and 0.48 eV below the conduction-band bottom. No positive state was found to be stable in the gap (though the crossing (+1/0) lies only 0.28 eV inside the valence band).", "Counting from the valence-band top, the study from r²SCAN+rVV10's energies, in HSE06's gap of 1.43 eV on r²SCAN's structure, has (0/−1) at 0.50 eV; (−1/−2) at 0.97 eV.", "At a charge of 0, it has 4 S at 1.84 Å, where Mo had 6 S at 2.39 Å (of which 2 S are now 3.18 Å away), and lies 0.9 Å off the site, and one S atom has moved 1.1 Å towards the defect's site. At a charge of −1, with one unpaired electron and 66% of the atoms' spin on three Mo and two S, it has 4 S at 1.82 to 1.86 Å, where Mo had 6 S at 2.39 Å (of which 2 S are now 3.20 Å away), and lies 0.9 Å off the site, and one S atom has moved 1.0 Å towards the defect's site. At a charge of −2, it has 4 S at 1.82 to 1.87 Å, where Mo had 6 S at 2.39 Å (of which 2 S are now 3.20 Å away), and lies 0.8 Å off the site, and one S atom has moved 0.9 Å towards the defect's site.", "The defect's own relaxation in HSE06 gained 0.06 eV at +2, 0.01 eV at +1, 0.01 eV at 0, 0.01 eV at −1 and 0.01 eV at −2.", "At a charge of −2 the defect can capture a hole from the valence-band top, which frees 0.81 eV. The atoms then move, by 1.2 amu^½ Å in mass-weighted distance, and give 0.07 eV to phonons, so the emission peaks at 0.74 eV. They relax too little within the cell for the phonons' energy to be told from noise, but by a classical estimate the band is 0.14 eV wide at half its height at 300 K. As it came, that energy is 30 meV, for a Huang–Rhys factor of 2.4, which is only for information. The two states' parabolas cross 1.9 eV up, which is the classical barrier to capture without light. Any error in HSE06's gap passes into these energies. With so little relaxation the barrier can't be told from noise either. This hybrid's light, as it's calculated here, wasn't checked against measurement."], "on DD-RSH-CAM": ["Our DFT code then relaxed the perfect cell and six of the defect's structures in DD-RSH-CAM, on the same lattice but without dispersion forces. The perfect cell's atoms moved by up to 0.02 Å, which gained 0.13 eV, and the defect's structures were given the same moves beforehand. The valence-band top and the gap of 1.32 eV are DD-RSH-CAM's by our DFT code for the crystal's own cell, whose atoms were relaxed likewise, but on a k-mesh and with its symmetry kept. That narrowed the gap by 0.13 eV. DD-RSH-CAM's share of exact exchange falls from 100% at short range to 8% at long range, which is the inverse of the crystal's electronic permittivity, and is half way between at 0.3 Å. Where a band edge is made of d levels whose shell isn't full, DD-RSH-CAM's gap can be far too wide: by 1 to 3 eV in the monoxides from MnO to NiO (Liu et al., 2020, J. Phys.: Condens. Matter 32, 015502). In our tests it is 0.7 eV too wide in TiO₂, whose shell is empty, and in LiCoO₂, whose cobalt has no moment, it is 6.5 eV where HSE06 gives 4.2.", "At each structure's end our DFT code searched for a lower electronic state, with the net spin free. The atoms were held in that search, so it can miss a state that is lower only once they have moved. At a charge of +2 the state that counts is that search's, with opposed moments and no net spin, and lies 0.03 eV below the state with no net spin from which the search began, which is part of its gain on relaxing.", "With r²SCAN+rVV10, VASP also relaxed the states that are stable or nearly so in a larger supercell, of 96 atoms whose images lie 12.7 Å apart, and corrected them likewise. That changed their energies by +0.10 eV at +1, +0.08 eV at 0, +0.12 eV at −1 and +0.15 eV at −2. In that cell they and the perfect crystal were last relaxed with four k-points in place of one, which by itself changed their energies by up to 0.08 eV. But at +1 the run with four can't be used, as it didn't finish, moved the far atoms too or brought one of the defect's levels into a band. So the energy there is less sure, and takes that change from the nearest charge that has its own. DD-RSH-CAM wasn't run in that cell, and its energies at those charges are given the same changes. Any other charge takes the change of the nearest one that was repeated.", "As the Fermi level rises through the gap, the defect's charge goes from 0 to −1, then −2. (0/−1) lies 0.34 eV above the valence-band top and 0.98 eV below the conduction-band bottom. (−1/−2) lies 0.83 eV above the valence-band top and 0.50 eV below the conduction-band bottom. No positive state was found to be stable in the gap (though the crossing (+1/0) lies only 0.23 eV inside the valence band).", "Counting from the valence-band top, the study from r²SCAN+rVV10's energies, in HSE06's gap of 1.4 eV, has (0/−1) at 0.50 eV; (−1/−2) at 0.97 eV. That puts (0/−1) 0.93 eV and (−1/−2) 0.46 eV below HSE06's conduction-band bottom.", "At a charge of 0, it has 4 S at 1.83 to 1.85 Å, where Mo had 6 S at 2.39 Å (of which 2 S are now 3.19 Å away), and lies 0.9 Å off the site, and one S atom has moved 1.1 Å towards the defect's site. At a charge of −1, with one unpaired electron and 71% of the atoms' spin on four Mo and two S, it has 4 S at 1.82 to 1.86 Å, where Mo had 6 S at 2.39 Å (of which 2 S are now 3.20 Å away), and lies 0.9 Å off the site, and one S atom has moved 1.0 Å towards the defect's site. At a charge of −2, it has 4 S at 1.82 to 1.87 Å, where Mo had 6 S at 2.39 Å (of which 2 S are now 3.20 Å away), and lies 0.8 Å off the site, and one S atom has moved 0.9 Å towards the defect's site.", "The defect's own relaxation in DD-RSH-CAM gained 0.04 eV at +2, 0.01 eV at +1, 0.01 eV at 0, 0.00 eV at −1 and 0.01 eV at −2.", "At a charge of −2 the defect can capture a hole from the valence-band top, which frees 0.83 eV. The atoms then move, by 1.1 amu^½ Å in mass-weighted distance, and give 0.07 eV to phonons, so the emission peaks at 0.76 eV. They relax too little within the cell for the phonons' energy to be told from noise, but by a classical estimate the band is 0.14 eV wide at half its height at 300 K. As it came, that energy is 30 meV, for a Huang–Rhys factor of 2.2, which is only for information. The two states' parabolas cross 2.2 eV up, which is the classical barrier to capture without light. Any error in DD-RSH-CAM's gap passes into these energies. With so little relaxation the barrier can't be told from noise either. This hybrid's light, as it's calculated here, wasn't checked against measurement."]}, "run_times": ["HSE06 single point, with a search for lower states, in our DFT code (48 atoms): 719 s on 8 vCPUs (Intel Xeon).", "HSE06 relaxation, with a search for lower states, in our DFT code, 7 runs (48 atoms): 346 to 1,939 s each on 8 vCPUs (AMD EPYC, Intel Xeon).", "HSE06 band edges of the host in our DFT code, 2 runs (3 atoms): 21 to 24 s each on 16 vCPUs (Intel Xeon).", "HSE06 relaxation of the host's own cell in our DFT code (3 atoms): 12 s on 8 vCPUs (AMD EPYC).", "DD-RSH-CAM single point, with a search for lower states, in our DFT code, 2 runs (48 atoms): 1,135 to 2,020 s each on 8 vCPUs (Intel Xeon).", "DD-RSH-CAM relaxation, with a search for lower states, in our DFT code, 7 runs (48 atoms): 122 to 2,355 s each on 8 vCPUs (AMD EPYC, Intel Xeon).", "DD-RSH-CAM band edges of the host in our DFT code, 2 runs (3 atoms): 17 to 25 s each on 16 vCPUs (AMD EPYC, Intel Xeon).", "DD-RSH-CAM relaxation of the host's own cell in our DFT code (3 atoms): 15 s on 8 vCPUs (Intel Xeon).", "HSE06 single point, with a search for lower states, in our DFT code (48 atoms): 15 s on one H100.", "HSE06 single point of a reference in our DFT code, 2 runs (1 to 4 atoms): 16 to 22 s each on 8 vCPUs (AMD EPYC).", "r²SCAN+rVV10 single point, with a search for lower states, in our DFT code, 4 runs (48 atoms): 50 to 146 s each on 8 vCPUs (AMD EPYC, Intel Xeon).", "r²SCAN+rVV10 single point of a reference in our DFT code, 2 runs (1 to 4 atoms): 4 to 10 s each on 8 vCPUs (AMD EPYC, Intel Xeon).", "G₀W₀ of the host in our DFT code (3 atoms): 116 s on 16 vCPUs (Intel Xeon).", "G₀W₀ of a doped supercell in our DFT code, 2 runs (48 atoms): 76 to 88 s each on 16 vCPUs (Intel Xeon)."]}